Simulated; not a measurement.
{"formula": "Ca2GaAlO5", "space_group": "Ima2", "property": "a calculation that gave no result", "of": {"calculation": "a search for hops in a learned potential", "settings": {"ion": "O", "by": "interstitial"}}, "method": {"name": "a search for hops in a learned potential, for the crystal as relaxed in r²SCAN", "program": "UPET 0.3.1, and the DFT code"}, "notes": ["The remaining notes are on the crystal's structure and ground state.", "The gap in r²SCAN is typically 20 to 30% too narrow, by our tests."], "structure": {"cell": {"a": 14.725, "b": 5.388, "c": 5.236}, "sites": [["Ca", "8c", 0.1056, 0.0222, 0], ["Ga", "4b", 0.25, 0.5685, 0.0443], ["Al", "4a", 0, 0, 0.4926], ["O", "4b", 0.25, 0.6117, 0.4026], ["O", "8c", 0.0095, 0.7475, 0.2435], ["O", "8c", 0.1375, 0.0549, 0.4733]], "relaxed_in": "r²SCAN", "starting_structure": "a calculated one from the Open Quantum Materials Database"}, "ground_state": {"method": "r²SCAN", "program": "dft", "energy_above_hull_meV_per_atom": 0, "magnetic_order": "none"}, "notes_on_the_results": {"notes": ["No barrier is given for interstitial O, since the search in the learned potential failed to reach the saddle of a hop that may decide the barrier, and a second search, in PET-OMat, gave no sound path either. So DFT had no sound path to calculate. The search ran in the learned potential PET-MAD, in a supercell of 72 atoms that repeats every 7.5 Å, with the crystal's lattice held. The interstitial and its saddles were then relaxed again in a cell of 288 atoms (15.0 Å), whose energies are given. The potential has no notion of charge. The interstitial can rest in several forms. Form A is at (0.32, 0.13, 0.38), with 1 Ga at 1.87 Å and 1 O at 1.51 Å. Form B, which is 1.51 eV lower, is at (0.25, 0.21, 0.24), with 2 Ga at 1.93 to 2.06 Å, 4 Ca at 2.47 to 2.76 Å and 6 O at 2.52 to 2.73 Å. Form C, which is 0.71 eV higher, is at (0.25, 0.05, 0.08), with 2 Ca at 2.23 Å and 1 O at 1.49 Å. Energies are counted from the interstitial's lowest form. The interstitial's lowest hops are one from form B to form B, of 2.66 Å in the bc plane, with its saddle at 1.14 eV; one from form A to form A, in which 2 atoms move together, by 2.82 and 0.91 Å, at 1.79 eV (1.25 in the smaller cell); one from form B to form C, in which 2 atoms move together, by 2.89 and 2.34 Å, at 1.96 eV in the smaller cell; one from form B to form C, of 1.21 Å along ⟨011⟩, at 2.22 eV in the smaller cell; one from form A to form C, in which 2 atoms move together, by 2.89 and 2.79 Å, at 2.22 eV. A saddle that is given only for the smaller cell couldn't be followed into the larger. Of 40 candidate hops, 17 were followed to a saddle, and 11 of those proved to be several hops in a row. As the potential relaxes them, without DFT, the hops that it followed to a saddle cross the crystal along c at 1.14 eV, which is at best an upper limit. That figure doesn't count as a value. Halfway along, and roughly relaxed by the potential in the smaller cell, one hop whose saddle wasn't reached lies at 0.95 eV. The search broke down there, so that is no result. Its band had its highest image at 1.98 eV when given up, which is no result either. The search was then repeated with PET-OMat as the potential. As the potential relaxes them, without DFT, the hops that it followed to a saddle cross the crystal along c at 0.73 eV, which is at best an upper limit. That figure doesn't count as a value. Halfway along, and roughly relaxed by the potential in the smaller cell, one hop whose saddle wasn't reached lies at 0.84 eV. The search broke down there, so that is no result. Its band had its highest image at 1.05 eV when given up, which is no result either. Every barrier, place, length and energy here, but the perfect crystal's, comes from structures that the learned potential relaxed and DFT didn't. Fixed settings of the search for hops, unless a run says otherwise: BFGS relaxes the defect's forms to 0.015 eV/Å or for 150 steps, whichever comes first. Each hop is first relaxed halfway along, in up to 5 of the roomiest ways past the atoms in between. Only hops that may bear on a barrier, and a few more, get a band, by one of those ways. Another way gets one only if its middle lies below that band's top, so a lower way can be missed. A band starts with 5 to 9 images between its ends, and has springs of 1 eV/Å² and the improved tangent. FIRE moves it to 0.3 eV/Å or for 25 steps, and then, with its top image climbing and looser limits for the others, to 0.04 eV/Å or for 80 steps. A band that passes a resting place is split there. A top image that hasn't settled is then moved on its own, by BFGS. A hop is given up if its ends relax to other places, if over 0.12 eV/Å is left on its top image, or if an atom jumps over 2.2 Å between images. In a larger cell BFGS relaxes each form and saddle to 0.01 eV/Å or for 110 steps, with a saddle kept from moving along its unstable mode, or along its band if none is found. It counts as lost there if its fastest atom's distance to one of its 4 nearest neighbours changes by over 0.3 Å. Any band still running 120 minutes into the search is stopped, and so is any relaxation at 180 minutes. Fixed settings of the denser bands in PET-MAD: up to 12 hops that still have no saddle, and may decide the easiest path or the barrier that was asked for, get such bands from two starts, and keep the lower. Those have 7 to 35 images between their ends, whatever number the run has set, and springs of 5 eV/Å². FIRE moves them whole for up to 250 steps, and only then do their top images climb, by BFGS. They are given up 220 minutes into the search, and in this potential the search's other two limits on time are 180 minutes longer than usual. Within one search, any second potential only recalculates the energies, with no atom moved, and its figures aren't given here."]}, "run_times": {"this_calculation": ["The learned potential PET-MAD, relaxations and nudged elastic bands for an interstitial's hops, then single points of the smaller cell in PET-OMat (73 atoms, at least 17 paths, minima and saddles relaxed again with 289 atoms): 4.4 h on 16 vCPUs (Intel Xeon).", "The learned potential PET-OMat, relaxations and nudged elastic bands for an interstitial's hops, then single points of the smaller cell in PET-MAD (73 atoms, at least 17 paths, minima and saddles relaxed again with 289 atoms): 4.2 h on 16 vCPUs (AMD EPYC).", "Together these used 137 vCPU-hours."]}}